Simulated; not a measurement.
{"formula": "Tl2PrNdS4", "space_group": "P2/m", "property": "orbital make-up of the electronic states", "method": {"name": "r²SCAN+rVV10, with Löwdin's projections of the states", "program": "our DFT code", "known_error": "In our tests on 61 crystals, our DFT code and VASP agreed within 0.05 eV on a centre and 1 point on a share nine times in ten, but another choice of orbitals often changes a share by 10 to 60% of itself, and typically moves a centre by 0.1 eV, or by 0.3 for an early metal's d and 0.7 for a metal's p."}, "notes": ["Our DFT code projects the states on free atoms' orbitals, made orthogonal by Löwdin's method, and our own script averages over energy, so counts and shares are approximate.", "A shell's centre is the mean energy of the middle 80% of its filled states, over all its element's atoms, and its marks are the means around their 10% and 90% points. Its count includes its share of the bonds, so a formally empty shell has one too.", "Energies are from the valence-band top, and states are counted down to −17 eV. A shell may have gaps between its marks, so its centre is a mean and needn't be a level. Weight in a distant band can pull a mark far out, and the centre too.", "The shares of the highest filled and the lowest empty state are means over any states that are degenerate with them. Those within 0.3 eV can differ, since a flatter band nearby can outweigh that state.", "The rest of the states lies in shells that aren't named, such as most elements' outer s, or in no orbital, as between the atoms. Most metals' empty p shells aren't projected on, so their neighbours' counts and shares take in part of that weight.", "The d shells of Pr and Nd are wide enough to take in part of the neighbours' states, so their weight in the filled states can be too high.", "These states are calculated without spin–orbit coupling, which would split Tl 6p.", "The remaining notes are on the crystal's structure and ground state.", "Pr and Nd are calculated as trivalent, with their 4f electrons held in the core, so those moments and levels are left out. Their PAW files are pslibrary's, regenerated with an added f projector that was set by agreement with VASP.", "The gap in r²SCAN+rVV10 is typically 20 to 30% too narrow, by our tests.", "The ground state's values with spin–orbit coupling are our DFT code's without it, plus the changes that VASP finds in r²SCAN, since our DFT code can't add it with our PAW files that hold 4f electrons in the core."], "structure": {"cell": {"a": 7.212, "b": 4.164, "c": 7.804, "beta": 107.94}, "sites": [["Tl", "1a", 0, 0, 0], ["Tl", "1e", 0.5, 0.5, 0], ["Pr", "1f", 0, 0.5, 0.5], ["Nd", "1g", 0.5, 0, 0.5], ["S", "2m", 0.2382, 0, 0.7088], ["S", "2n", 0.2659, 0.5, 0.2921]], "relaxed_in": "r²SCAN+rVV10", "starting_structure": "a calculated one from the Alexandria database"}, "values": {"filled_shells": {"Tl 6s": {"electrons_per_atom": 1.9, "centre_eV": -4.45, "lower_mark_eV": -5.9, "upper_mark_eV": -1.2}, "Tl 6p": {"electrons_per_atom": 0.9, "centre_eV": null, "lower_mark_eV": null, "upper_mark_eV": -2.0}, "Pr 5d": {"electrons_per_atom": 1.8, "centre_eV": null, "lower_mark_eV": null, "upper_mark_eV": -1.6}, "Nd 5d": {"electrons_per_atom": 1.8, "centre_eV": null, "lower_mark_eV": null, "upper_mark_eV": -1.6}, "S 3p": {"electrons_per_atom": 4.7, "centre_eV": -2.38, "lower_mark_eV": -3.8, "upper_mark_eV": -1.3}}, "shares_within_0.3_eV_of_the_valence_band_top_percent": {"S 3p": 75, "Tl 6s": 21, "Pr 5d": 1, "Tl 6p": 1, "Nd 5d": 1, "the rest": 2}, "shares_within_0.3_eV_of_the_conduction_band_bottom_percent": {"Pr 5d": 39, "Nd 5d": 37, "S 3p": 13, "Tl 6p": 1, "the rest": 9}, "shares_of_the_highest_filled_state_percent": {"S 3p": 77, "Tl 6s": 21, "the rest": 2}, "shares_of_the_lowest_empty_state_percent": {"Nd 5d": 44, "Pr 5d": 33, "S 3p": 12, "the rest": 10}}, "ground_state": {"method": "r²SCAN+rVV10", "program": "our DFT code", "energy_above_hull_meV_per_atom": 0, "magnetic_order_without_4f_moments": "none"}, "notes_on_the_results": {"notes": ["Part of Tl 6p lies far down, among the s bands, which pull its lower mark down to −12.2 eV, and can pull its centre too, which comes out at −4.51 eV, so neither is given as a value.", "Part of Pr 5d lies far down, among the s bands, which pull its lower mark down to −11.3 eV, and can pull its centre too, which comes out at −3.54 eV, so neither is given as a value.", "Part of Nd 5d lies far down, among the s bands, which pull its lower mark down to −11.4 eV, and can pull its centre too, which comes out at −3.54 eV, so neither is given as a value."]}, "run_times": {"this_property": ["Our DFT code, r²SCAN+rVV10 single point with density of states (8 atoms, 96 k-points, 832-point k-mesh for the density of states): 34 s on 16 vCPUs (Intel Xeon)."]}}